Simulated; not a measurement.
{"formula": "Li3Np2ZrS6", "space_group": "C2/m", "property": "relaxed structure and formation energy", "method": {"name": "r²SCAN", "program": "dft", "known_error": "On compounds of Pa to Cm in our tests, with or without rVV10, it missed over 50 measured formation enthalpies by 0.07 to 0.08 eV per atom and 147 volumes by 2.2% on average."}, "notes": ["A learned potential took the relaxation's first steps, and DFT finished it. No distortion of lower symmetry was looked for, except any that an order of spins or orbitals brings, so the crystal may be unstable against one.", "The values with spin–orbit coupling rest on a further run, with no atom moved and the spins started along c. All the others leave it out. With Pa to Cm we haven't tested the coupling's effect on the formation energy against measurement, and it can differ much between functionals and between programs.", "The hull is built from a list of measured and predicted phases of these elements, in the same method. Most of those were relaxed by a learned potential and then loosely by DFT, which in a few left the potential's cell as it was.", "In our tests the cohesive energies of 22 transition metals missed by 0.4 eV per atom on average, and a compound carries its elements' errors in proportion.", "In our tests the cohesive energies of Th to Cm missed by up to 1 eV per atom.", "The states at the Fermi level are averaged over about 0.1 eV.", "A label such as Li1 counts that element's sites, in the structure's order.", "The formation energy is relative to bcc Li, α-Np, ω-Zr (lower in r²SCAN than its usual form) and orthorhombic S₈.", "Our list of phases has no other structure of this formula, so none was compared.", "A partly filled 5f shell has several states in r²SCAN, and a calculation can end in one that is up to 0.1 eV per atom above the lowest, with another gap and another ranking of the magnetic orders. In our tests, r²SCAN's volumes for metals with moments on uranium, plutonium or americium ran from 6% too small to 15% too large.", "The moments on neptunium are the spins alone, without the orbital moment, which opposes the spin and is usually as large or larger. The real moments on neptunium, and their order, may be quite different, and in many such metals they vanish.", "Neptunium has no stable isotope, so this crystal is radioactive.", "DFT can miss strong correlation in the 5f bands of neptunium, so the real states at the Fermi level may be quite different.", "r²SCAN can give a metal moments that are too large, or that the real one lacks, and can choose the wrong order."], "values": {"formation_energy_eV_per_atom": -1.828, "energy_above_hull_meV_per_atom": 49, "cohesive_energy_eV_per_atom": 4.9, "band_gap_eV": 0.0, "states_at_fermi_level_per_eV_per_atom": 0.27, "unenhanced_sommerfeld_coefficient_mJ_per_K2_per_mol_of_atoms": 0.65, "density_g_per_cm3": 5.3, "volume_Å3_per_atom": 20.34, "magnetic_order": "antiferromagnetic", "kind_of_order_is_decided_in_this_method": true, "net_moment_μB_per_formula_unit": 0.0, "formation_energy_with_spin_orbit_eV_per_atom": -1.799, "band_gap_with_spin_orbit_eV": 0.0, "states_at_fermi_level_with_spin_orbit_per_eV_per_atom": 0.28, "dimensions_of_bonding": 3, "is_polar": false, "nearest_neighbours_Å": {"Li–S": 2.6, "Zr–S": 2.61, "Np–S": 2.78}, "neighbours": {"Li1": "6 S (4 at 2.66 and 2 at 2.83 Å) [LiS₆ octahedron, angles 87 to 93°]", "Li2": "6 S (2 at 2.60, 2 at 2.65 and 2 at 2.93 Å) [LiS₆ octahedron, uneven bonds, angles 83 to 93°]", "Np": "6 S (2 at 2.78, 2 at 2.79 and 2 at 2.81 Å) [NpS₆ octahedron, angles 84 to 93°]", "Zr": "6 S (2 at 2.61 and 4 at 2.65 Å) [ZrS₆ octahedron, angles 87 to 93°]", "S1": "3 Li (2 at 2.60 and 1 at 2.83 Å), 1 Zr at 2.61 Å and 2 Np at 2.81 Å", "S2": "1 Zr at 2.65 Å, 3 Li (1 at 2.65, 1 at 2.66 and 1 at 2.93 Å) and 2 Np at 2.78 and 2.79 Å"}, "shortest_distances_of_other_pairs_Å": {"Li–Li": 3.59, "Li–Zr": 3.75, "Np–Zr": 3.83, "Np–Np": 3.84, "Li–Np": 3.85}, "lowest_mixture_of_other_formulas": [{"formula": "Np2S3", "space_group": "Pnma", "share_of_atoms": 0.417, "formation_energy_eV_per_atom": -2.181, "structure_is_from": "the Materials Project"}, {"formula": "LiZrS2", "space_group": "P6_3/mmc", "share_of_atoms": 0.333, "formation_energy_eV_per_atom": -1.772, "structure_is_from": "Alexandria"}, {"formula": "Li2S", "space_group": "Fm-3m", "share_of_atoms": 0.25, "formation_energy_eV_per_atom": -1.511, "structure_is_from": "the Materials Project"}], "energy_above_that_mixture_meV_per_atom": 49}, "structure": {"cell": {"a": 6.756, "b": 11.638, "c": 6.581, "beta": 109.36}, "sites": [["Li", "2a", 0, 0, 0], ["Li", "4g", 0, 0.3457, 0], ["Np", "4h", 0, 0.1711, 0.5], ["Zr", "2d", 0, 0.5, 0.5], ["S", "4i", 0.2665, 0, 0.747], ["S", "8j", 0.2434, 0.3436, 0.7556]], "relaxed_in": "r²SCAN", "before_relaxation": {"source": "a calculated one from the Alexandria database", "left_out_as_compressed": true, "compared_with": "the relaxed cell, which is over 3% larger"}}, "notes_on_the_results": {"notes": ["Through its 6 S, each Li shares edges with 6 Li, 4 Np and 2 Zr, and corners with 4 Np and 2 Zr. Through its 6 S, Np shares edges with 6 Li, 3 Np and 3 Zr, and corners with 6 Li. Through its 6 S, Zr shares edges with 6 Li and 6 Np, and corners with 6 Li."]}, "run_times": {"relaxation_and_ground_state": ["The learned potential PET-OMat, first guess at the structure, which DFT may not use (12 atoms): 11 s on 4 vCPUs (AMD EPYC).", "r²SCAN single point (12 atoms, 36 k-points, spin-polarised): 3.5 min on 4 vCPUs (Intel Xeon).", "r²SCAN single point, 18 runs (spin-polarised): from 44 s (12 atoms, 192 k-points, light settings) to 14 min (24 atoms, 96 k-points, light settings) on 16 vCPUs (Intel Xeon), summing to 72 min.", "r²SCAN relaxation (12 atoms, 192 k-points, spin-polarised, 8 steps): 5.2 min on 16 vCPUs (Intel Xeon).", "r²SCAN relaxation (24 atoms, 90 k-points, spin-polarised, 6 steps): 14 min on 32 vCPUs (Intel Xeon).", "r²SCAN relaxation, with its SCF unconverged (24 atoms, 90 k-points, spin-polarised): 2.5 min on 16 vCPUs (Intel Xeon).", "r²SCAN single point with band energies (24 atoms, 256 k-points, bands at 162 k-points, spin-polarised): 3.6 min on 16 vCPUs (Intel Xeon).", "r²SCAN single point with density of states (24 atoms, 45 k-points, 360-point k-mesh for the density of states, spin-polarised): 56 s on 16 vCPUs (Intel Xeon).", "r²SCAN+SOC single point with density of states (24 atoms, 45 k-points, 360-point k-mesh for the density of states): 14 min on 16 vCPUs (Intel Xeon).", "Together these used 34 vCPU-hours."]}}